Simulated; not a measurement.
{"formula": "ZrCl2", "space_group": "R3m", "property": "relaxed structure and ground state", "method": {"name": "vdW-DF2", "program": "VASP 6.6.1", "in_general": "The crystal is relaxed with density functional theory in VASP, a plane-wave PAW code, using vdW-DF2, a nonlocal van der Waals functional, with spin. DFT starts from a learned potential's guess (PET-MAD or PET-OMat) where that lies near the starting structure, and from the starting structure too where the guess goes far. A few collinear magnetic orders are tried wherever a moment survives, and the relaxation keeps the starting symmetry unless such an order lowers it. All this is at 0 K, for perfectly ordered crystals, without zero-point energy, spin–orbit coupling or a Hubbard U. VASP gives the energies, forces and stresses, and our own optimiser moves the atoms and the cell, with the stress corrected for the finite cutoff."}, "values": {"volume_Å3_per_atom": 23.42, "density_g_per_cm3": 3.83, "formation_energy_eV_per_atom": -1.865, "band_gap_eV": 0.84, "least_direct_gap_eV": 1.32, "magnetic_order": "none"}, "structure": {"cell": {"a": 3.499, "c": 19.882}, "sites": [["Zr", "3a", 0, 0, 0], ["Cl", "3a", 0, 0, 0.245], ["Cl", "3a", 0, 0, 0.4217]], "relaxed_in": "vdW-DF2", "starting_structure": "a measured one from the Crystallography Open Database", "before_relaxation": {"space_group": "R3m", "cell": {"a": 3.382, "c": 19.38}, "sites": [["Zr", "3a", 0, 0, 0], ["Cl", "3a", 0, 0, 0.246], ["Cl", "3a", 0, 0, 0.421]]}}, "measured": ["Measured at an unlisted temperature: a = 3.382 Å and c = 19.380 Å (Vestnik Moskovskogo Universiteta, Khimiya 14, 67, 1973; COD 1530902). The relaxed volume is 9.8% larger. In the measured cell, the relaxed fractional coordinates put every atom within 0.02 Å of its measured place."], "notes_on_the_results": {"notes": ["Relaxed ZrCl₂: space group R3m, 3 atoms in the primitive cell, 23.42 Å³ per atom, 3.83 g/cm³", "Neighbours: Zr has 6 Cl at 2.68 Å and 6 Zr at 3.50 Å [ZrCl₆ trigonal prism]. Cl1 has 3 Zr at 2.68 Å. Cl2 has 3 Zr at 2.68 Å.", "The strongest bonds, judged by their lengths, form layers, and the shortest contact between those is Cl–Cl at 3.71 Å.", "Formation energy: −1.865 eV per atom, from hcp Zr (space group P6_3/mmc) and Cl₂ molecules.", "Magnetism: no moments. No lower state came from starting with parallel or opposed spins.", "Band gap (vdW-DF2): 0.84 eV, indirect, from a point near k = (0.33, 0.33, 0) to a point near k = (0.11, 0.11, 0). The least direct gap is 1.32 eV, at the zone-boundary point k = (0, 0, 1.5). Here k is in the reciprocal axes of the conventional cell."]}, "run_times": {"this_calculation": ["VASP, vdW-DF2 single point, 3 runs (light settings): from 12 s (3 atoms, 64 k-points) to 34 s (6 atoms, 32 k-points, spin-polarised) on 16 vCPUs, summing to 63 s.", "The learned potential PET-OMat, finite-difference Hessian to precondition DFT's relaxation, 2 runs (3 atoms): 11 to 12 s each on 4 vCPUs (AMD EPYC).", "VASP, vdW-DF2 relaxation, 2 runs (3 atoms): 56 s (338 k-points, 3 steps) and 91 s (196 k-points, 5 steps) on 16 vCPUs (Intel Xeon).", "VASP, vdW-DF2 single point with band energies (3 atoms, 338 k-points, bands at 219 k-points): 39 s on 16 vCPUs (Intel Xeon).", "Together these used 68 vCPU-minutes."]}}